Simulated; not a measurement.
{"formula": "RbBr2Cl", "space_group": "R3m", "property": "relaxed structure and formation energy", "method": {"name": "r²SCAN+rVV10", "program": "dft"}, "notes": ["The hull is built from a list of measured and predicted phases of these elements, in the same method. Most of those were relaxed by a learned potential and then loosely by DFT, which in a few left the potential's cell as it was.", "A label such as Br1 counts that element's sites, in the structure's order.", "The formation energy is relative to bcc Rb, solid Br₂ and Cl₂ molecules.", "The gap of a halide in r²SCAN+rVV10 is typically 25 to 35% too narrow, by our tests."], "structure": {"cell": {"a": 6.071, "c": 11.787}, "sites": [["Rb", "3a", 0, 0, 0], ["Br", "3a", 0, 0, 0.2972], ["Br", "3a", 0, 0, 0.5103], ["Cl", "3a", 0, 0, 0.7181]], "relaxed_in": "r²SCAN+rVV10", "before_relaxation": {"source": "a calculated one from the Alexandria database", "space_group": "Cm", "cell": {"a": 10.408, "b": 5.21, "c": 6.675, "beta": 97.63}, "sites": [["Rb", "2a", 0, 0, 0], ["Br", "2a", 0.3562, 0, 0.2592], ["Br", "2a", 0.5179, 0, 0.575], ["Cl", "2a", 0.6757, 0, 0.8916]]}}, "values": {"formation_energy_eV_per_atom": -1.15, "energy_above_hull_meV_per_atom": 40, "cohesive_energy_eV_per_atom": 2.43, "band_gap_eV": 2.29, "gap_is_direct": false, "least_direct_gap_eV": 2.57, "density_g_per_cm3": 3.72, "volume_Å3_per_atom": 31.35, "magnetic_order": "none", "dimensions_of_bonding": 3, "is_polar": true, "nearest_neighbours_Å": {"Br–Cl": 2.45, "Br–Br": 2.51, "Rb–Cl": 3.32}, "neighbours": {"Rb": "4 Cl (1 at 3.32 and 3 at 3.56 Å) and 4 Br (1 at 3.50 and 3 at 3.53 Å) [3 more Br at 3.96 Å]", "Br1": "1 Br at 2.51 Å and 4 Rb (1 at 3.50 and 3 at 3.53 Å)", "Br2": "1 Cl at 2.45 Å and 1 Br at 2.51 Å (Cl–Br–Br 180°)", "Cl": "1 Br at 2.45 Å and 4 Rb (1 at 3.32 and 3 at 3.56 Å)"}, "lowest_mixture_of_other_formulas": [{"formula": "Rb4Br9Cl3", "space_group": "Pm", "share_of_atoms": 0.5, "formation_energy_eV_per_atom": -1.158, "structure_is_from": "our own calculations"}, {"formula": "Rb4Br7Cl5", "space_group": "Pm", "share_of_atoms": 0.5, "formation_energy_eV_per_atom": -1.215, "structure_is_from": "our own calculations"}], "energy_above_that_mixture_meV_per_atom": 37}, "notes_on_the_results": {"notes": ["DFT reaches this structure both by itself and after a learned potential has taken the relaxation's first steps. No distortion of lower symmetry was looked for, except any that an order of spins or orbitals brings, so the crystal may be unstable against one.", "The crystal's relaxation began in space group Cm with 4 atoms in the primitive cell, and ended within 0.03 Å of the higher symmetry of space group R3m.", "The crystal lies 40 meV per atom above another structure of this formula, one from our own calculations in space group Pnma. That structure has a formation energy of −1.190 eV per atom and 31.8 Å³ per atom, and is listed with 16 atoms in its primitive cell. On its own mesh of k-points, that structure's gap is 2.6 eV in r²SCAN+rVV10.", "No moments survive from a start with parallel spins.", "The band gap is indirect, from the zone-boundary point k = (0, 0.5, 1) to a point near k = (0, 0, 0.66). The least direct gap lies at a point near k = (0, 0.61, 0.68). Here k is in the reciprocal axes of the conventional cell."], "on_the_method": {"known_error": "On compounds with a large volume per atom in our tests, it missed measured formation enthalpies by 0.06 eV per atom and volumes by 1.7% on average. Its competing phases and elements may have used any of our builds. Put on one zero, their energies agreed within 0.13 meV per atom in nine of ten, but about one magnetic run in fifty ended in another state."}}, "run_times": {"relaxation_and_ground_state": ["The learned potential PET-MAD, first guess at the structure, which DFT may not use (4 atoms): 10 s on 4 vCPUs (AMD EPYC).", "r²SCAN+rVV10 single point, 2 runs (4 atoms, spin-polarised): 16 s (50 k-points) and 18 s (72 k-points) on 4 vCPUs (Intel Xeon).", "r²SCAN+rVV10 relaxation, 4 runs (4 atoms): from 9 s (48 k-points, 2 steps) to 28 s (72 k-points, 12 steps) on 4 vCPUs (Intel Xeon), summing to 69 s.", "r²SCAN+rVV10 relaxation (4 atoms, 288 k-points, 2 steps): 12 s on 16 vCPUs (Intel Xeon).", "r²SCAN+rVV10 single point with band energies, 4 runs (4 atoms, 80 k-points): from 9 s (bands at 10 k-points) to 17 s (bands at 77 k-points) on 4 vCPUs (Intel Xeon), summing to 49 s.", "Together these used 14 vCPU-minutes."]}}